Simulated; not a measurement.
{"formula": "SrCaCl2F2", "space_group": "P4/nmm", "property": "electric field gradients and quadrupole couplings", "method": {"name": "r²SCAN", "program": "dft", "known_error": "In our tests on 74 crystals, 83 quadrupole couplings of various elements lay typically 10% from the measured ones, and within 25% four times in five, though small ones can be far off."}, "notes": ["The gradients are for atoms at rest. Vzz is the tensor's principal value of largest size. A coupling is the size of eQVzz/h, for the isotope's tabulated quadrupole moment Q (Stone, IAEA, INDC(NDS)-0833, 2021). A site's number counts its element's sites in the structure's order.", "The remaining notes are on the crystal's structure and ground state.", "The gap of a halide in r²SCAN is typically 25 to 35% too narrow, by our tests."], "values": {"sites": {"Sr": {"Vzz_1e21_V_per_m2": 0.82, "asymmetry": 0.0, "isotope": "87Sr", "quadrupole_coupling_size_MHz": 6.07, "highest_NQR_line_MHz": 1.01}, "Ca": {"Vzz_1e21_V_per_m2": 0.43, "asymmetry": 0.0, "isotope": "43Ca", "quadrupole_coupling_size_MHz": 0.427, "highest_NQR_line_MHz": 0.091}, "Cl1": {"Vzz_1e21_V_per_m2": -1.5, "asymmetry": 0.0, "Vzz_axis": "along c (towards a neighbouring Ca)", "isotope": "35Cl", "quadrupole_coupling_size_MHz": 2.96, "highest_NQR_line_MHz": 1.48}, "Cl2": {"Vzz_1e21_V_per_m2": -1.5, "asymmetry": 0.0, "Vzz_axis": "along c (towards a neighbouring Sr)", "isotope": "35Cl", "quadrupole_coupling_size_MHz": 2.97, "highest_NQR_line_MHz": 1.48}, "F": {"Vzz_1e21_V_per_m2": -1.32, "asymmetry": 0.56}}}, "structure": {"origin_choice": 2, "cell": {"a": 4.01, "c": 13.769}, "sites": [["Sr", "2c", 0.25, 0.25, 0.1571], ["Ca", "2c", 0.25, 0.25, 0.6453], ["Cl", "2c", 0.25, 0.25, 0.4317], ["Cl", "2c", 0.25, 0.25, 0.9243], ["F", "4f", 0.75, 0.25, 0.2613]], "relaxed_in": "r²SCAN", "starting_structure": "a calculated one, made by putting other elements into a structure from the Materials Project or the Crystallography Open Database and relaxing it with the learned potential PET-OMat"}, "ground_state": {"method": "r²SCAN", "program": "dft", "energy_above_hull_meV_per_atom": 11, "magnetic_order": "none"}, "notes_on_the_results": {"notes": ["By Löwdin's projections, Cl1's p orbital along the axis of Vzz holds 1.85 electrons, and the two across it 1.85 each on average; Cl2's p orbital along the axis of Vzz holds 1.84 electrons, and the two across it 1.82 each on average. These counts move charge from anions to cations, so they compare only between sites with like neighbours, and to about 0.03 electron. In our tests an imbalance of under 0.2 electron followed the gradient poorly."]}, "run_times": {"this_property": ["r²SCAN single point with electric field gradients (12 atoms, 243 k-points): 8 s on 4 vCPUs (AMD EPYC).", "r²SCAN single point (12 atoms, 243 k-points): 8 s on 4 vCPUs (AMD EPYC).", "Together these used 64 vCPU-seconds."]}}